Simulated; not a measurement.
{"formula": "KPdCl2F", "space_group": "P4/mmm", "property": "electric field gradients and quadrupole couplings", "method": {"name": "r²SCAN", "program": "dft", "known_error": "In our tests on 74 crystals, none a known magnet or with a U, 83 quadrupole couplings lay typically 10% from the measured ones, but small ones can be far off, and in four salts with nearly degenerate d orbitals Fe's Mössbauer splittings were mostly 1.6 to 3 times too large."}, "notes": ["The gradients are for atoms at rest. Vzz is the tensor's principal value of largest size. A coupling is the size of eQVzz/h, for the isotope's tabulated quadrupole moment Q (Stone, IAEA, INDC(NDS)-0833, 2021).", "The gradients are those of the magnetic state, whose order, uneven filling of the orbitals or slight distortion can give a site a gradient or an asymmetry that the structure's symmetry forbids. Where it makes a site's atoms differ, the largest is given. An NQR line leaves out the hyperfine field of that order, which would split it.", "The remaining notes are on the crystal's structure and ground state.", "r²SCAN can choose the wrong magnetic order, or give one to a crystal that really has none."], "caution": "The crystal's structure or ground state is in some doubt; see the notes after the results.", "values": {"sites": {"K": {"Vzz_1e21_V_per_m2": -0.112, "asymmetry": 0.0, "isotope": "39K", "quadrupole_coupling_size_MHz": 0.164, "highest_NQR_line_MHz": 0.082}, "Pd": {"Vzz_1e21_V_per_m2": null}, "Cl": {"Vzz_1e21_V_per_m2": 20.2, "asymmetry": 0.04, "Vzz_axis": "at right angles to c (towards a neighbouring Pd)", "isotope": "35Cl", "quadrupole_coupling_size_MHz": 39.8, "highest_NQR_line_MHz": 19.9}, "F": {"Vzz_1e21_V_per_m2": 18.8, "asymmetry": 0.0}}}, "structure": {"cell": {"a": 4.962, "c": 4.248}, "sites": [["K", "1a", 0, 0, 0], ["Pd", "1d", 0.5, 0.5, 0.5], ["Cl", "2e", 0, 0.5, 0.5], ["F", "1c", 0.5, 0.5, 0]], "relaxed_in": "r²SCAN", "starting_structure": "a calculated one from the Alexandria database"}, "ground_state": {"method": "r²SCAN", "program": "dft", "energy_above_hull_meV_per_atom": 37, "magnetic_order": "antiferromagnetic"}, "notes_on_the_results": {"notes": ["In 10²¹ V/m², Vzz comes out as −1.66 (asymmetry 0.00) at Pd. That isn't given as a value, since it's what is left of large parts that cancel, on which our codes have disagreed.", "Among the atoms of Cl, Vzz lies along 2 different directions.", "By Löwdin's projections, Cl's p orbital along the axis of Vzz holds 1.63 electrons, and the two across it 1.96 each on average. These counts move charge from anions to cations, so they compare only between sites with like neighbours, and to about 0.03 electron. In our tests such counts followed large changes of a gradient, but not always those of about 10%.", "The remaining notes are on the crystal's structure and ground state.", "Without a U, the gap in r²SCAN of a compound with moments on an open d shell can be several times too narrow."]}, "run_times": {"this_property": ["r²SCAN single point with electric field gradients (10 atoms, 192 k-points, spin-polarised): 23 s on 4 vCPUs (Intel Xeon).", "r²SCAN single point (10 atoms, 192 k-points, spin-polarised): 27 s on 4 vCPUs (Intel Xeon).", "Together these used 3.3 vCPU-minutes."]}}